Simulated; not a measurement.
{"material": "amorphous Ge₃₆Sb₁₉Te₄₅", "family": "chalcogenide glasses", "design": {"Ge": 36, "As": 0, "Sb": 19, "Si": 0, "Ga": 0, "chalcogens": {"Te": 100}}, "nominal_atomic_percent": {"Ge": 36, "Sb": 19, "Te": 45.0}, "method": "A learned potential (a NEP fitted to r²SCAN-D3) cooled 16 melts of about 400 atoms from 1400 K at 0.5 K/ps in LAMMPS. The melts were cooled under 0.1 GPa, which was then released. The densities and neighbours are the potential's, at 300 K, over the 16 that stayed amorphous. The mean coordination counts an atom's neighbours, which lie within 1.18 times the sum of the covalent radii. The neighbours are counted in the same way. The rest are means over small cells, which the potential quenched faster. r²SCAN-D3 in the DFT code relaxed the atoms without spin, in a cell whose volume the potential had set, and HSE06 was run on the result. A gap lies between a cell's highest filled and lowest empty levels at Γ. The gap without tail states leaves about four orbitals per hundred atoms out of each band. The formation energy is from the elements' crystals, with no correction. The quench is many orders of magnitude faster than any real melt's, and the glass has no hydrogen or pores, so a deposited film may be denser or lighter. This composition may crystallise or unmix when it is really melted. In tests r²SCAN-D3 lowered the potential's resting cells by 20 to 75 meV/atom, so the potential's structures are approximate.", "check_against_measurements": {"summary": "This method's density was compared with 44 bulk chalcogenide glasses. It was 5% low on average and 12% low at worst, and a change between any two was off by 4.4% (root mean square). Between like glasses of one series it did no better than keeping the volume of an atom constant. The error follows the composition, for a reason that is unchecked. Ge–As–Se glasses with at most 25% Ge and at least 60% Se were 6 to 10% too light and GeS₂ 12%, while selenides with 33 to 40% Ge were within 2%, glasses with Ga within about 3%, and tellurides 0 to 5% too light. The number density is the same quantity over the known mean mass, so it has the same errors. No deposited film was compared, and nor was any gap, formation energy or coordination number.", "properties": {"density": {"bar": "met", "least_change_taken_as_resolved": "13%"}, "number density": {"bar": "met", "least_change_taken_as_resolved": "13%"}}}, "density_g_per_cm3": {"mean": 5.606, "standard_error": 0.009}, "atoms_per_nm3": {"mean": 31.64, "standard_error": 0.049}, "mean_coordination": {"mean": 3.18, "standard_error": 0.01}, "formation_energy_ev_per_atom": {"mean": 0.055, "standard_error": 0.003}, "r2scan_gap_ev": {"mean": 0.456, "standard_error": 0.038}, "r2scan_gap_without_tail_states_ev": {"mean": 0.96, "standard_error": 0.03}, "hse06_gap_ev": {"mean": 0.629, "standard_error": 0.057}, "hse06_gap_without_tail_states_ev": {"mean": 1.208, "standard_error": 0.035}, "each_glass_density_g_per_cm3": [5.609, 5.618, 5.621, 5.621, 5.683, 5.596, 5.558, 5.569, 5.578, 5.556, 5.599, 5.597, 5.623, 5.621, 5.664, 5.584], "neighbours": {"Ge": {"Ge": {"number": 1.099, "distance_angstrom": 2.53}, "Sb": {"number": 0.461, "distance_angstrom": 2.75}, "Te": {"number": 2.207, "distance_angstrom": 2.746}}, "Sb": {"Ge": {"number": 0.873, "distance_angstrom": 2.75}, "Sb": {"number": 0.852, "distance_angstrom": 2.972}, "Te": {"number": 1.831, "distance_angstrom": 2.975}}, "Te": {"Ge": {"number": 1.765, "distance_angstrom": 2.746}, "Sb": {"number": 0.773, "distance_angstrom": 2.975}, "Te": {"number": 0.013, "distance_angstrom": 3.138}}}, "small_cells": {"asked": 6, "relaxed": 6, "with_hse06": 6, "whose_relaxation_ended_early": 0, "with_crystalline_order": 0}, "run_times": ["a learned potential's quench at 0.5 K/ps in LAMMPS, 4 melts to a run, 4 runs (400 atoms): 6,710 to 6,941 s each on 4 vCPUs (AMD EPYC).", "a learned potential's quench of 6 small cells in LAMMPS (83 atoms): 172 s on 4 vCPUs (AMD EPYC).", "r²SCAN-D3 relaxation, 6 runs (77 to 83 atoms): 175 to 499 s each on 16 vCPUs (Intel Xeon).", "r²SCAN-D3 single point, 6 runs (77 to 83 atoms): 14 to 25 s each on 16 vCPUs (Intel Xeon).", "HSE06 single point, 6 runs (77 to 83 atoms): 44 to 78 s each on 16 vCPUs (Intel Xeon)."]}